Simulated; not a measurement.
{"formula": "ScCo3Al2", "space_group": "P-3m1", "property": "orbital make-up of the electronic states", "method": {"name": "r²SCAN, with Löwdin's projections of the states", "program": "our DFT code", "known_error": "In our tests on 61 crystals, our DFT code and VASP agreed within 0.05 eV on a centre and 1 point on a share nine times in ten, but another choice of orbitals often changes a share by 10 to 60% of itself, and typically moves a centre by 0.1 eV, or by 0.3 for an early metal's d and 0.7 for a metal's p."}, "notes": ["Our DFT code projects the states on free atoms' orbitals, made orthogonal by Löwdin's method, and our own script averages over energy, so counts and shares are approximate.", "A shell's centre is the mean energy of the middle 80% of its filled states, over all its element's atoms, and its marks are the means around their 10% and 90% points. Its count includes its share of the bonds, so a formally empty shell has one too.", "Energies are from the Fermi level, and states are counted down to −12 eV, or −17 for Sc 3d and Al 3p. A shell may have gaps between its marks, so its centre is a mean and needn't be a level. Weight in a distant band can pull a mark far out, and the centre too.", "Densities of states are of both spins, and are converged to about 5%, except beside narrow peaks and in dips. Those at the Fermi level are averaged over about 0.1 eV, so beside a steep edge they take in its tail.", "The rest of the states lies in shells that aren't named, such as most elements' outer s, or in no orbital, as between the atoms. Most metals' empty p shells aren't projected on, so their neighbours' counts and shares take in part of that weight.", "The d shell of Sc is wide enough to take in part of the neighbours' states, so its weight in the filled states and at the Fermi level can be too high.", "The remaining notes are on the crystal's structure and ground state.", "r²SCAN puts the magnetic metals Cr, Fe and Co too low in energy beside many of their compounds, so one that has been made can seem unstable, most of all where that element is among its competing phases."], "caution": "The crystal's structure or ground state is in some doubt; see the notes after the results.", "structure": {"cell": {"a": 4.137, "c": 10.18}, "sites": [["Sc", "2d", "1/3", "2/3", 0.1695], ["Co", "2c", 0, 0, 0.2613], ["Co", "2d", "1/3", "2/3", 0.4231], ["Co", "2d", "1/3", "2/3", 0.9145], ["Al", "1a", 0, 0, 0], ["Al", "1b", 0, 0, 0.5], ["Al", "2d", "1/3", "2/3", 0.6616]], "relaxed_in": "r²SCAN", "starting_structure": "a calculated one from the Alexandria database"}, "values": {"filled_shells": {"Sc 3d": {"electrons_per_atom": 2.1, "centre_eV": -2.25, "lower_mark_eV": -4.9, "upper_mark_eV": -0.7}, "Co 3d": {"electrons_per_atom": 8.0, "centre_eV": -1.62, "lower_mark_eV": -3.2, "upper_mark_eV": -0.7}, "Al 3p": {"electrons_per_atom": 2.4, "centre_eV": -3.41, "lower_mark_eV": -6.7, "upper_mark_eV": -1.0}}, "states_at_the_fermi_level_per_eV_per_atom": 0.35, "mean_states_per_eV_per_atom_in_ranges_from_the_fermi_level": {"−1.5 to 0 eV": 1.63, "−0.3 to 0 eV": 0.36, "0 to 0.3 eV": 0.27, "0 to 1.5 eV": 0.43}, "shares_at_the_fermi_level_percent": {"Co 3d": 62, "Al 3p": 16, "Sc 3d": 10, "the rest": 12}, "states_at_the_fermi_level_per_eV_per_atom_of_its_element": {"Sc 3d": 0.21, "Co 3d": 0.43, "Al 3p": 0.17}}, "ground_state": {"method": "r²SCAN", "program": "our DFT code", "energy_above_hull_meV_per_atom": 21, "magnetic_order": "antiferromagnetic"}, "notes_on_the_results": {"notes": ["Within 1.5 eV of the Fermi level the density of states, per eV and atom and averaged over about 0.1 eV, is highest (2.77) at −1.35 eV. It stays above half of that from −1.78 to −0.63 eV, which reaches beyond those 1.5 eV. Within 1.5 eV of the Fermi level it is lowest (0.19) at +0.35 eV.", "The remaining notes are on the crystal's structure and ground state.", "Only some starts reach its moments, and DFT often gives such a metal moments that the real one lacks, so this one's may not be real.", "In its magnetic order, a distortion strains the crystal by up to 1.0%, which is averaged out in the structure that is given."]}, "run_times": {"this_property": ["Our DFT code, r²SCAN single point with density of states (24 atoms, 180 k-points, 1,008-point k-mesh for the density of states, spin-polarised): 4.5 min on 16 vCPUs (AMD EPYC)."]}}